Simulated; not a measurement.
{"material": "amorphous Al₅₂Hf₂₄Zr₁₆Ti₈ oxide", "family": "amorphous high-κ oxides", "design": {"base": "Al", "second": "Hf", "second_percent": 24, "third": "Ti", "third_percent": 8, "fourth": "Zr", "fourth_percent": 16, "nitrogen": 0}, "nominal_atomic_percent": {"Al": 18.98, "Hf": 8.76, "O": 63.5, "Ti": 2.92, "Zr": 5.84}, "method": "One cell of this glass, which learned potentials quenched from the melt and DFT then relaxed. One cell's values scatter about the glass's. Springs kept the hot anions from pairing. So fast a quench leaves more disorder than a real glass has, and the composition may really crystallise or unmix. VASP then calculated the cells in r²SCAN+rVV10 at one k-point, without spin. A learned potential proposes how the ions follow a strain or a field, and directions in which it slides are pinned. That can leave one cell's modulus a fifth too high. The moduli are Voigt's averages, an upper bound. Neighbours are counted within 1.32 times the cation's usual distance to its three nearest anions, and their means are over the cations. The mean bond length averages each kind of bond's median. The formation energy is from the elements' crystals and molecules, with no correction. The electrons' responses are plain r²SCAN's. The spectrum is of independent electrons on a finer mesh, with the empty bands raised by HSE06's shift. Tauc's line is fitted where α is 30,000 to 200,000 per cm, and no gap is given where it ends well below the cells' lowest transitions. The index is at 633 nm, from ε∞ in a finite field, with that spectrum's dispersion.", "check_against_measurements": {"summary": "Against measurements on dense films and bulk glasses of oxides and oxynitrides, this method's mean error, and its root-mean-square error in a change, were: density 1% low and 5% (45 cases); Young's modulus 18% low and 21% (29 cases); index 1% high and 3% (34 cases); dielectric constant κ 3% low and 37% (76 cases); Tauc gap 13% low and 23% (31 cases, and 1 with no value). Over amorphous materials of all sorts, they were 1% high and 2% for 50 bond lengths, and 1% high and 13% for 53 coordination numbers. No formation energy or thermal conductivity was compared.", "properties": {"density": {"bar": "met", "least_change_taken_as_resolved": "12%"}, "Young's modulus": {"bar": "missed, with an error in a change of 21% (23% among films), against a bar of 11% and 64% for predicting no change", "least_change_taken_as_resolved": "26%"}, "refractive index": {"bar": "missed, with an error in a change of 4.1% among films, against a bar of 3.5% and 19% for predicting no change", "least_change_taken_as_resolved": "7%"}, "dielectric constant κ": {"bar": "missed, with an error in a change of 37% (45% among films), against a bar of 15% and 90% for predicting no change", "least_change_taken_as_resolved": "57%"}, "Tauc gap": {"bar": "missed, with an error in a change of 23%, against a bar of 9% and 39% for predicting no change", "least_change_taken_as_resolved": "26%"}, "mean bond length": {"bar": "missed, with an error in a change of 2.7% among films, against a bar of 2% and 22% for predicting no change", "least_change_taken_as_resolved": "4%"}, "mean coordination number": {"bar": "missed, with an error in a change of 13% (15% among films), against a bar of 10% and 69% for predicting no change", "least_change_taken_as_resolved": "17%"}}}, "atoms_in_the_cell": {"Al": 20, "Hf": 9, "O": 66, "Ti": 3, "Zr": 6}, "density_g_per_cm3": 5.294, "youngs_modulus_gpa": 154.826, "mean_coordination": 5.395, "mean_bond_length_angstrom": 1.976, "formation_energy_ev_per_atom": -3.411, "static_dielectric_constant": 14.381, "refractive_index": 1.925, "tauc_gap_ev": 4.157, "bulk_modulus_gpa": 137.436, "shear_modulus_gpa": 58.993, "electronic_dielectric_constant": 3.606, "hse06_gap_between_levels_at_gamma_ev": 4.305, "failures": [], "structure_from_the_learned_potential": {"cubic_cell_side_angstrom": 10.698, "positions_angstrom": {"Al": [[6.736, 9.211, 3.811], [10.174, 8.212, 7.973], [4.501, 1.449, 5.23], [4.624, 9.037, 5.598], [7.29, 6.177, 9.027], [3.419, 5.609, 3.809], [1.246, 7.598, 3.108], [4.239, 8.256, 2.398], [5.688, 5.408, 6.312], [6.723, 0.346, 6.51], [10.213, 4.778, 3.827], [7.334, 4.34, 3.7], [2.466, 10.595, 4.038], [0.381, 0.357, 6.456], [10.409, 10.268, 3.992], [5.814, 8.232, 8.078], [4.216, 9.586, 10.129], [1.162, 5.97, 8.834], [1.765, 3.105, 4.583], [9.083, 2.228, 5.491]], "Hf": [[6.749, 2.766, 7.842], [7.173, 1.245, 2.957], [1.933, 9.99, 1.274], [6.816, 1.261, 10.504], [1.47, 4.366, 1.421], [4.207, 4.161, 9.208], [9.452, 4.088, 9.812], [7.309, 8.89, 0.498], [5.268, 5.705, 1.173]], "O": [[7.395, 0.663, 8.187], [5.806, 10.202, 10.488], [8.82, 7.776, 1.535], [7.479, 2.13, 6.138], [0.96, 7.252, 7.608], [2.838, 4.099, 3.121], [6.875, 9.963, 2.24], [8.723, 5.898, 10.265], [1.151, 1.93, 5.824], [1.172, 10.068, 5.205], [7.771, 7.917, 4.282], [10.249, 3.697, 0.972], [9.2, 0.348, 2.869], [10.45, 8.491, 3.649], [2.786, 5.494, 8.334], [0.476, 3.309, 3.281], [0.442, 5.942, 2.527], [8.221, 2.777, 3.807], [0.973, 0.324, 2.862], [2.912, 0.121, 10.254], [0.361, 0.476, 0.218], [5.72, 1.784, 1.437], [9.855, 3.866, 5.47], [8.395, 10.452, 10.39], [2.059, 6.61, 4.396], [5.855, 7.621, 1.419], [0.854, 5.693, 10.536], [3.428, 0.368, 2.352], [3.572, 8.799, 0.852], [5.267, 1.427, 6.777], [5.232, 4.112, 7.422], [4.314, 8.559, 8.813], [7.153, 5.015, 5.375], [8.662, 5.305, 3.056], [5.485, 2.516, 9.497], [5.859, 5.378, 9.957], [10.046, 9.909, 7.594], [9.786, 2.014, 7.279], [1.168, 0.815, 8.148], [3.009, 1.89, 4.278], [8.197, 2.527, 9.495], [9.687, 0.573, 5.274], [3.775, 6.524, 2.383], [3.867, 10.508, 5.155], [10.297, 8.096, 9.737], [10.594, 4.831, 8.136], [5.13, 8.523, 3.953], [6.191, 6.601, 7.484], [7.016, 7.936, 9.423], [8.889, 7.134, 7.526], [4.308, 5.54, 5.28], [9.973, 6.272, 4.911], [2.044, 2.445, 1.006], [3.616, 4.568, 0.487], [7.885, 4.599, 8.13], [5.439, 2.099, 3.878], [5.988, 4.587, 2.592], [2.554, 8.899, 3.14], [2.628, 2.877, 8.832], [6.019, 9.342, 6.689], [1.881, 4.319, 5.918], [3.683, 7.872, 6.384], [8.223, 1.879, 1.237], [0.91, 8.189, 1.337], [6.902, 10.698, 4.719], [0.13, 2.566, 9.476]], "Ti": [[9.081, 7.204, 3.429], [10.264, 7.14, 0.481], [1.767, 1.498, 9.794]], "Zr": [[3.973, 2.249, 2.332], [8.943, 5.477, 6.491], [0.944, 3.059, 7.429], [2.481, 6.427, 6.373], [9.532, 0.751, 8.933], [10.233, 1.68, 1.776]]}}, "structure_relaxed_by_dft": {"cubic_cell_side_angstrom": 10.688, "positions_angstrom": {"Al": [[6.728, 9.202, 3.794], [10.168, 8.21, 7.978], [4.493, 1.448, 5.221], [4.62, 9.025, 5.586], [7.293, 6.173, 9.015], [3.42, 5.603, 3.802], [1.243, 7.589, 3.101], [4.228, 8.244, 2.389], [5.689, 5.409, 6.298], [6.714, 0.345, 6.504], [10.217, 4.778, 3.834], [7.334, 4.337, 3.704], [2.471, 10.587, 4.014], [0.403, 0.345, 6.453], [10.397, 10.262, 3.994], [5.812, 8.22, 8.072], [4.207, 9.572, 10.122], [1.173, 5.954, 8.83], [1.771, 3.104, 4.573], [9.081, 2.222, 5.492]], "Hf": [[6.745, 2.765, 7.827], [7.151, 1.252, 2.957], [1.918, 9.976, 1.263], [6.798, 1.265, 10.501], [1.471, 4.364, 1.416], [4.209, 4.158, 9.196], [9.442, 4.072, 9.801], [7.311, 8.883, 0.496], [5.261, 5.703, 1.169]], "O": [[7.383, 0.658, 8.184], [5.797, 10.19, 10.487], [8.81, 7.764, 1.541], [7.474, 2.116, 6.128], [0.961, 7.25, 7.624], [2.836, 4.091, 3.125], [6.881, 9.962, 2.23], [8.725, 5.893, 10.252], [1.137, 1.934, 5.806], [1.182, 10.06, 5.188], [7.752, 7.905, 4.284], [10.238, 3.687, 0.968], [9.182, 0.355, 2.884], [10.436, 8.484, 3.64], [2.791, 5.483, 8.323], [0.482, 3.314, 3.274], [0.448, 5.93, 2.526], [8.221, 2.773, 3.808], [0.963, 0.324, 2.853], [2.901, 0.111, 10.236], [0.361, 0.474, 0.22], [5.698, 1.78, 1.439], [9.849, 3.865, 5.46], [8.39, 10.447, 10.39], [2.054, 6.599, 4.38], [5.845, 7.62, 1.412], [0.855, 5.679, 10.523], [3.419, 0.36, 2.341], [3.559, 8.79, 0.849], [5.252, 1.429, 6.773], [5.234, 4.119, 7.414], [4.317, 8.524, 8.823], [7.157, 5.004, 5.377], [8.664, 5.304, 3.063], [5.478, 2.519, 9.484], [5.855, 5.383, 9.945], [10.048, 9.904, 7.59], [9.77, 2.041, 7.283], [1.182, 0.821, 8.122], [2.998, 1.876, 4.26], [8.183, 2.522, 9.49], [9.685, 0.565, 5.288], [3.757, 6.513, 2.367], [3.87, 10.497, 5.134], [10.262, 8.109, 9.742], [10.592, 4.83, 8.128], [5.122, 8.516, 3.936], [6.199, 6.597, 7.469], [7.023, 7.932, 9.41], [8.886, 7.126, 7.534], [4.31, 5.541, 5.271], [9.978, 6.276, 4.917], [2.037, 2.438, 1.008], [3.613, 4.543, 0.492], [7.885, 4.592, 8.131], [5.429, 2.116, 3.877], [5.996, 4.595, 2.59], [2.544, 8.888, 3.13], [2.625, 2.88, 8.828], [6.009, 9.332, 6.686], [1.88, 4.318, 5.906], [3.668, 7.869, 6.37], [8.2, 1.876, 1.244], [0.902, 8.17, 1.331], [6.883, 10.685, 4.712], [0.133, 2.562, 9.468]], "Ti": [[9.068, 7.198, 3.435], [10.242, 7.125, 0.478], [1.768, 1.494, 9.776]], "Zr": [[3.953, 2.25, 2.32], [8.951, 5.47, 6.497], [0.946, 3.054, 7.422], [2.466, 6.423, 6.363], [9.509, 0.748, 8.926], [10.222, 1.679, 1.787]]}}, "run_times": ["melt and quench on the learned potential PET-MAD-S 1.6, 6 runs (99 to 104 atoms): 4,890 to 5,339 s each on 4 vCPUs (AMD EPYC).", "r²SCAN+rVV10 relaxation in VASP, 6 runs (99 to 104 atoms): 303 to 604 s each on 16 vCPUs (AMD EPYC, Intel Xeon).", "r²SCAN response to a field in VASP, 4 runs (99 to 104 atoms): 1,067 to 2,091 s each on 16 vCPUs (AMD EPYC, Intel Xeon).", "r²SCAN+rVV10 force constants in VASP, 4 runs (99 to 104 atoms): 626 to 779 s each on 16 vCPUs (AMD EPYC, Intel Xeon).", "r²SCAN+rVV10 elastic constants in VASP, 6 runs (99 to 104 atoms): 757 to 1,474 s each on 16 vCPUs (AMD EPYC, Intel Xeon).", "HSE06 levels in VASP, 4 runs (99 to 104 atoms): 141 to 183 s each on 16 vCPUs (AMD EPYC, Intel Xeon).", "r²SCAN optical spectrum in VASP, 4 runs (99 to 104 atoms): 536 to 1,330 s each on 16 vCPUs (AMD EPYC, Intel Xeon)."]}